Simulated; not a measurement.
{"formula": "SrTe", "space_group": "Pm-3m", "property": "large polarons", "method": {"name": "r²SCAN+rVV10, by Fröhlich's model and Feynman's solution of it, from the band masses, the Born charges and the vibrations at Γ, with the response to a field in r²SCAN", "program": "dft", "known_error": "In our tests on six simple semiconductors and halides, the electrons' coupling lay within 20% of the value that follows from measurements in five (listed by Devreese, arXiv:cond-mat/0004497) and was half of it in CuCl (whose measured phonon we took from memory), and holes, edges of d or f bands and compounds of Pb, Bi or Po weren't tested."}, "notes": ["Spin–orbit coupling is left out. Where an edge is made of the levels of Te, other than s levels, it can change that carrier's mass severalfold, and the other values change with the mass.", "Masses are in electron masses, at the polar phonons' energy from each band edge, and α is the Fröhlich coupling. The model leaves out short-range forces, which can trap a carrier whatever its α.", "The remaining notes are on the crystal's structure and ground state.", "A real form can lie above another if it is made at high pressure or temperature. DFT can also misrank two forms, as r²SCAN puts rutile above anatase, and hcp Co above bcc.", "Without spin–orbit coupling, a narrow gap in r²SCAN+rVV10 of a compound of Sb, Te, Hg or Tl can be too wide as well as too narrow."], "caution": "Some of these results are doubtful; see the notes after them.", "structure": {"cell": {"a": 4.052}, "sites": [["Sr", "1a", 0, 0, 0], ["Te", "1b", 0.5, 0.5, 0.5]], "relaxed_in": "r²SCAN+rVV10", "starting_structure": "a calculated one from the Materials Project"}, "values": {"electron_frohlich_coupling": 1.71, "electron_polaron_binding_meV": 32, "electron_polaron_mass_m_e": 0.51, "hole_frohlich_coupling": 1.62, "hole_polaron_binding_meV": 31, "hole_polaron_mass_m_e": 0.41, "mean_longitudinal_polar_phonon_meV": 19}, "ground_state": {"method": "r²SCAN+rVV10", "program": "dft", "energy_above_hull_meV_per_atom": 250, "magnetic_order": "none"}, "notes_on_the_results": {"notes": ["ε∞ is 6.88 and ε₀ is 23.7, and 1/ε∞ − 1/ε₀, as a mean over directions, is 0.103. The longitudinal polar modes that screen most lie at about 19 meV.", "Electrons, at M: the conductivity mass is 0.37, and α uses ⟨√m⟩² = 0.37. Summed over the polar modes, α is 1.71, and with a mean phonon of 19 meV the length √(ħ/2mω) is 23.4 Å. The polaron is bound by 32.5 meV, and its mass is 0.51.", "Holes, at M: the conductivity mass is 0.28, and α uses ⟨√m⟩² = 0.34. Summed over the polar modes, α is 1.62, and with a mean phonon of 19 meV the length √(ħ/2mω) is 24.7 Å. The polaron is bound by 30.7 meV, and its mass is 0.41. With the band's anisotropy, the coupling is taken to add to the polaron's mass as α = 1.99 would in a round band. By direction and band, the masses run from about 0.13 to 0.64 or more, so one mass stands for them only roughly.", "With so narrow a calculated gap, ε∞ and a light band's mass can be far off, and the polarons' values with them.", "The remaining notes are on the crystal's structure and ground state.", "The crystal lies 250 meV per atom above another structure of this formula, one from the Materials Project in space group Fm-3m."]}, "run_times": {"this_property": ["r²SCAN+rVV10 finite-difference Γ-point phonons with their ground state (2 atoms, 500 k-points): 24 s on 4 vCPUs (Intel Xeon).", "r²SCAN DFPT permittivity and Born charges with their ground state (2 atoms, 500 k-points, further k-points of its own for the field's response): 26 s on 4 vCPUs (Intel Xeon).", "r²SCAN+rVV10 single point with band energies (2 atoms, 128 k-points, bands at 49 k-points): 7 s on 4 vCPUs (Intel Xeon).", "Together these used 3.8 vCPU-minutes."]}}